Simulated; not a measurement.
{"formula": "PbS", "space_group": "Fm-3m", "property": "Seebeck coefficient against doping and temperature", "of": {"carriers": "holes"}, "method": {"name": "Boltzmann equation at a constant relaxation time, on HSE06's bands with spin–orbit coupling, as our own script fitted them to its levels and r²SCAN's", "program": "The DFT code and BoltzTraP2 26.3.1", "known_error": "In our tests on five undoped semimetals at 300 K, it had the wrong sign in two, and missed the measured coefficients by 8 to 79 μV/K, while it gave another, Fe₂VAl, a false gap of about 1 eV. In later tests with the DFT code on ScAs and WSi₂, whose bands overlap by over 1 eV, it had the right signs, and missed their small coefficients by up to 7 μV/K. In our tests on 16 doped crystals with gaps under 1 eV in r²SCAN, it missed 66 measured coefficients by 20 μV/K in the median, and nine in ten by under 70."}, "notes": ["BoltzTraP2 interpolated the bands from 94 k-points that symmetry leaves distinct, and misses further points near the edges by about 1 meV.", "The undoped values hang on the gap, and the coefficient above all on the assumption that electrons and holes have the same relaxation time. At 300 K they hold only for a perfect crystal, since a real one's defects can outnumber so few carriers.", "Each mass is that of one parabolic band with as many holes and the same conductivity or Seebeck coefficient. Those are of the holes alone, and count the undoped crystal's own among them.", "While one sign of carrier conducts, the coefficient depends on how the relaxation time changes with energy, and not on its length. The second set of values has scattering in proportion to the density of states, which in doped crystals missed measurements by more, nearly always falling short, and sometimes had the wrong sign.", "Doping only moves the Fermi level in the static crystal's bands, which is crude at 10²¹ per cm³. Phonon drag and polarons are left out, and whether the crystal can be so doped or so heated isn't calculated.", "The remaining notes are on the crystal's structure and ground state.", "The ground state's two gaps alone don't show whether spin–orbit coupling has inverted the bands.", "Without spin–orbit coupling, the gap in r²SCAN+rVV10 of a compound of Pb, Bi or Po can be far wider than the real one, as it is in PbTe and Bi₂Te₃.", "With spin–orbit coupling a gap in r²SCAN+rVV10 is usually too narrow, unless the bands are inverted, so it needn't be nearer the real one than the gap without."], "caution": "Some of these results are doubtful; see the notes after them.", "values": {"net_doping_per_cm3": [1e+18, 1e+19, 1e+20, 1e+21], "seebeck_coefficient_microvolt_per_K": {"300 K": [309, 140, 52, null], "600 K": [225, 232, 105, null], "900 K": [45, 228, 160, null]}, "seebeck_coefficient_with_scattering_by_density_of_states_microvolt_per_K": {"300 K": [240, 79, 9, null], "600 K": [173, 150, 29, null], "900 K": [27, 140, 57, null]}, "conductivity_over_relaxation_time_1e18_per_ohm_m_s": {"300 K": [0.26, 2.3, 16, null], "600 K": [0.34, 2.0, 15, null], "900 K": [1.2, 2.0, 14, null]}, "undoped_seebeck_coefficient_microvolt_per_K": {"300 K": 13, "600 K": 7, "900 K": 4}, "undoped_seebeck_coefficient_with_scattering_by_density_of_states_microvolt_per_K": {"300 K": 23, "600 K": 10, "900 K": 1}, "undoped_conductivity_over_relaxation_time_1e18_per_ohm_m_s": {"300 K": 0.006, "600 K": 0.26, "900 K": 1.2}, "undoped_carriers_of_each_sign_per_cm3": {"300 K": 1.1e+16, "600 K": 6.4e+17, "900 K": 3.6e+18}, "fermi_level_below_the_valence_band_top_eV": {"300 K": [-0.03, 0.05, 0.22, null], "600 K": [-0.11, 0.01, 0.2, null], "900 K": [-0.13, -0.05, 0.17, null]}, "conductivity_mass_in_electron_masses": {"300 K": [0.11, 0.12, 0.18, null], "600 K": [0.14, 0.14, 0.19, null], "900 K": [0.17, 0.17, 0.21, null]}, "seebeck_mass_in_electron_masses": {"300 K": [0.24, 0.26, 0.37, null], "600 K": [0.29, 0.3, 0.41, null], "900 K": [0.37, 0.38, 0.48, null]}, "highest_power_factor_over_relaxation_time_1e10_W_per_m_K2_s": {"300 K": 7.5, "600 K": 38, "900 K": 86}, "doping_at_that_power_factor_per_cm3": {"300 K": 7e+20, "600 K": 7e+20, "900 K": 9e+20}, "seebeck_coefficient_at_that_power_factor_microvolt_per_K": {"300 K": 34, "600 K": 73, "900 K": 104}, "with_a_coefficient_of_at_least_100_microvolt_per_K": {"highest_power_factor_over_relaxation_time_1e10_W_per_m_K2_s": {"300 K": 4.6, "600 K": 16}, "doping_at_that_power_factor_per_cm3": {"300 K": 1e+19, "600 K": 1e+20}, "seebeck_coefficient_at_that_power_factor_microvolt_per_K": {"300 K": 127, "600 K": 101}}, "gap_of_these_bands_eV": 0.29}, "structure": {"cell": {"a": 5.941}, "sites": [["Pb", "4a", 0, 0, 0], ["S", "4b", 0.5, 0.5, 0.5]], "relaxed_in": "r²SCAN+rVV10", "starting_structure": "a calculated one from the Materials Project"}, "ground_state": {"method": "r²SCAN+rVV10", "program": "dft", "energy_above_hull_meV_per_atom": 0, "magnetic_order": "none"}, "notes_on_the_results": {"notes": ["The bands are r²SCAN's, corrected by a fit to HSE06's own levels at 58 k-points. Near the edges the fit misses a point that is left out of it by about 1 meV, on average.", "The bands have a gap of 0.29 eV, against a gap of 0.13 eV in r²SCAN with spin–orbit coupling.", "Within 0.3 eV of their top, the valence bands have maxima at L (4 valleys). Valleys with a barrier of under 15 meV between them count as one.", "The undoped crystal's own electrons and holes change the coefficient by 10 μV/K or more up to 10¹⁸ per cm³ at 600 K and up to 10¹⁹ at 900 K, and the second set's often at heavier doping and lower temperature too. Those values hang on the gap, and on giving electrons and holes the same relaxation time.", "A null Seebeck coefficient at one doping is where the Fermi level would lie over 0.5 eV beyond the gap, which wasn't calculated.", "The highest power factor is sought among the dopings of 10¹⁷ to 10²¹ per cm³ that give the coefficient the carriers' own sign, and leave the Fermi level within 0.5 eV of the gap. At 300, 600 and 900 K it is still rising at one of those limits. At 300 and 600 K its coefficient is under 100 μV/K in size, so the carriers' own conduction of heat would leave a poor thermoelectric.", "The remaining notes are on the crystal's structure and ground state.", "The crystal's relaxation began in space group Pnma with 8 atoms in the primitive cell, and ended within 0.03 Å of the higher symmetry of space group Fm-3m."]}, "run_times": {"this_property": ["r²SCAN single point, 2 runs (2 atoms): 5 s (6×6×6 k-mesh) and 8 s (9×9×9 k-mesh) on 4 vCPUs (AMD EPYC).", "r²SCAN single point with band energies, 2 runs (2 atoms, 432 k-points): 6 s (bands at 12 k-points) and 8 s (bands at 97 k-points) on 4 vCPUs (AMD EPYC).", "r²SCAN+SOC single point with band energies, 6 runs (2 atoms, 7×7×7 k-mesh): from 4 s (bands at 8 k-points) to 12 s (bands at 65 k-points) on 4 vCPUs (Intel Xeon), summing to 40 s.", "Gaussian-process model of a hybrid's correction to the bands, 3 runs: 1 s each on 4 vCPUs (Intel Xeon), summing to 3 s.", "HSE06+SOC single point with band energies, 2 runs (2 atoms, 5×5×5 k-mesh, light settings): 8 s (bands at 28 k-points) and 9 s (bands at 20 k-points) on 16 vCPUs (AMD EPYC).", "BoltzTraP2, band interpolation and Boltzmann transport (2 atoms, 2 bands, 94 irreducible k-points): 9 s on 4 vCPUs (Intel Xeon).", "BoltzTraP2, band interpolation and search for valleys (2 atoms, 2 bands, 94 irreducible k-points): 12 s on 4 vCPUs (Intel Xeon).", "Together these used 11 vCPU-minutes."]}}